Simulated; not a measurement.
{"molecule": "La(NMe2)3", "what": "The cross section and rate for the ionisation of tris(dimethylamido)lanthanum by electrons, with its polarisability, in the gas", "formula": "C6H18LaN3", "ligands": {"NMe2": "dimethylamido"}, "about": "Each species is calculated as one molecule in vacuum, in its lowest form found. Molecules are chosen to fill series, and some have never been made.", "series": ["The ions of M(NMe2)3, in the gas", "The ions of La(NMe2)2X, in the gas", "The ions of LaX3, in the gas", "The ions of LaH₃₋ₙ(NMe2)ₙ, in the gas", "The ions of LaCl₃₋ₙ(NMe2)ₙ, in the gas", "The ions of La(NH2)₃₋ₙ(NMe2)ₙ, in the gas", "The ions of La(NMe2)₃₋ₙ(OH)ₙ, in the gas"], "method": {"structure": "The lowest form found of the neutral, a singlet, from starts that the learned potential OrbMol-v2 proposed. It was relaxed in ωB97X-D3(BJ), in PySCF.", "cross_section": "The binary-encounter-Bethe (BEB) model of Kim and Rudd (Phys. Rev. A 50, 3954), a formula with no fitted constant, on the binding and kinetic energies of Hartree–Fock orbitals from PySCF 2.15.1. Those are in def2-TZVP. The level with the largest share (68%) of the orbital that ωB97X-D3(BJ)'s ion lacks is moved to ωB97M-V's vertical ionisation energy, as is any that lies above that, and the others keep Hartree–Fock's energies, which are often too deep. The rates depend strongly on those levels, so they're rougher than the peak. It's the total over all the ions that a collision gives, but leaves out excitation followed by autoionisation. Orbitals of like energies are listed together. Atoms beyond Ne have that basis uncontracted, and SBKJC core potentials, after Huo and Kim (Chem. Phys. Lett. 319, 576). Ionisation from those cores is left out.", "on_G₀W₀'s_levels": "The same sum, on ωB97X-D3(BJ)'s orbitals in that basis, with their binding energies from PySCF's G₀W₀ (density-fitted, by analytic continuation), and with no level moved. Each estimates a band of the photoelectron spectrum, without spin–orbit coupling, though beyond about 20 eV a real band often breaks up into satellites. Levels that DFT puts deeper than 40 eV only keep DFT's energies, and are marked so. A level's make-up is Löwdin's, in the free atoms' orbitals.", "dipole_and_polarisability": "ωB97M-V without its VV10 term, in PySCF, with all electrons in x2c-TZVPPall and diffuse functions. The polarisability is the electronic part alone, from the dipole in small static fields."}, "checks_against_measurements": ["On 1 measured peak cross section of a transition metal's compound, BEB on Hartree–Fock's levels is off by 0.30 Å² (2.0%), but that is too few to judge. BEB on G₀W₀'s levels is off by 9.7%.", "The rates, and the cross sections away from the peak, aren't checked.", "On 23 measured first photoelectron bands of transition metals' compounds (mostly closed shells), G₀W₀ is off by a mean of 0.25 eV (2.6%) and at most 0.7 eV, which passes the limit of 5% that was set beforehand. Their deeper levels aren't checked.", "On 16 measured polarisabilities (of hydrides, halides, three metallocenes and OsO4), ωB97M-V is off by a mean of 0.31 Å³ (3.6%), which passes the limit of 6% that was set beforehand, as do its trends. It had no case like this one, so this counts as unchecked."], "vertical_ionisation_energy_eV": {"ωB97M-V": 7.2, "PBE0-D3(BJ)": 6.58, "r²SCAN-D4": 6.25, "B2GP-PLYP-D3(BJ)": 7.15}, "Hartree–Fock_orbitals_[binding_eV,kinetic_eV,electrons]": [[8.1, 39.8, 2, "moved to the ionisation energy"], [8.7, 37.2, 4], [10.9, 42.8, 4], [11.3, 41.4, 2], [13.1, 34.4, 2], [13.5, 34.2, 4], [14.1, 27.1, 6], [15.7, 33.2, 6], [16.1, 26.4, 10], [16.8, 25.8, 2], [21.6, 39.1, 6], [25.2, 36.3, 6], [27.0, 26.0, 6], [31.5, 44.1, 6], [47.6, 16.9, 2], [305.7, 436.0, 12], [421.6, 601.9, 6]], "BEB_cross_section_Å²": {"8 eV": 0.196, "10 eV": 1.16, "12 eV": 2.54, "15 eV": 5.18, "20 eV": 11.2, "30 eV": 20.0, "50 eV": 27.7, "70 eV": 29.4, "100 eV": 28.6, "200 eV": 22.6, "500 eV": 13.2, "1000 eV": 8.01}, "its_peak": {"eV": 74, "Å²": 29.4}, "BEB_rate_coefficient_for_Maxwellian_electrons_m³_per_s": {"kT = 2 eV": {"value": 1.4e-15, "with_the_methods'_highest_and_lowest_ionisation_energies": [1.4e-15, 2.1e-15]}, "kT = 3 eV": {"value": 8.4e-15, "with_the_methods'_highest_and_lowest_ionisation_energies": [8.4e-15, 1.1e-14]}, "kT = 5 eV": {"value": 4.5e-14, "with_the_methods'_highest_and_lowest_ionisation_energies": [4.5e-14, 5e-14]}, "kT = 10 eV": {"value": 2.1e-13, "with_the_methods'_highest_and_lowest_ionisation_energies": [2.1e-13, 2.2e-13]}}, "on_G₀W₀'s_levels": {"G₀W₀_levels_[binding_eV,kinetic_eV,electrons,make-up]": [[7.2, 40.9, 2, "76% N 2p"], [7.7, 37.6, 4, "65% N 2p"], [9.7, 44.1, 4, "49% N 2p"], [10.1, 42.9, 2, "52% N 2p"], [12.3, 35.0, 2, "53% C 2p, 34% H 1s"], [12.6, 34.7, 4, "50% C 2p, 31% H 1s"], [13.3, 27.8, 6, "59% C 2p, 38% H 1s"], [14.5, 34.2, 6, "49% C 2p, 27% N 2p"], [14.9, 26.8, 10, "53% C 2p, 27% H 1s"], [15.5, 25.9, 2, "50% C 2p, 26% H 1s"], [19.2, 40.3, 6, "32% H 1s, 26% C 2p"], [22.3, 37.6, 6, "47% C 2s, 32% H 1s"], [24.2, 29.5, 4, "67% La 5p"], [24.6, 24.2, 2, "99% La 5p"], [26.4, 46.6, 2, "39% N 2s, 28% C 2s"], [26.9, 40.9, 4, "37% N 2s, 21% C 2s"], [42.8, 17.1, 2, "96% La 5s", "DFT's"], [279.7, 435.6, 12, "99% C 1s", "DFT's"], [390.6, 601.4, 6, "100% N 1s", "DFT's"]], "BEB_cross_section_Å²": {"8 eV": 0.295, "10 eV": 1.75, "12 eV": 3.67, "15 eV": 7.13, "20 eV": 14.4, "30 eV": 24.4, "50 eV": 32.4, "70 eV": 33.8, "100 eV": 32.6, "200 eV": 25.5, "500 eV": 14.8, "1000 eV": 8.9}, "its_peak": {"eV": 70, "Å²": 33.8}, "BEB_rate_coefficient_for_Maxwellian_electrons_m³_per_s": {"kT = 2 eV": 2.1e-15, "kT = 3 eV": 1.2e-14, "kT = 5 eV": 5.9e-14, "kT = 10 eV": 2.6e-13}, "agreement": "Its first level, at 7.22 eV, is within 1% of ωB97M-V's vertical ionisation energy. Its peak is 15% above that on Hartree–Fock's levels, and its rate at kT = 3 eV is 39% above theirs."}, "in_ωB97M-V": {"dipole_moment_D": 0.25, "mean_polarisability_Å³": 23.8}, "atoms_in_ωB97X-D3(BJ)_Å": "La 0.000 0.000 0.000; C -1.705 2.604 -0.008; N -1.854 1.267 0.525; C -3.110 1.112 1.219; H -1.720 3.391 0.775; H -2.492 2.870 -0.746; H -0.734 2.711 -0.537; H -3.211 0.088 1.618; H -3.985 1.293 0.558; H -3.212 1.810 2.077; C 0.987 -3.343 0.499; N 0.104 -2.211 0.648; C -1.067 -2.551 1.426; H 1.874 -3.070 -0.098; H 0.498 -4.198 -0.014; H 1.354 -3.727 1.475; H -0.825 -2.886 2.457; H -1.737 -1.671 1.535; H -1.682 -3.353 0.964; C 2.720 -0.086 -1.509; N 1.681 0.899 -1.297; C 1.990 2.145 -1.957; H 3.709 0.230 -1.114; H 2.470 -1.039 -0.995; H 2.869 -0.340 -2.580; H 2.938 2.596 -1.592; H 1.190 2.885 -1.787; H 2.099 2.028 -3.057", "run_times": ["ωB97X-D3(BJ) relaxations of a neutral species, with its vibrations, and its single points in four functionals and with spin–orbit coupling, and its ions at that structure, its Hartree–Fock orbitals and its dipole in small fields, in PySCF (28 atoms): 2,314 s on 16 vCPUs (Intel Xeon).", "ωB97X-D3(BJ) single points of a neutral and its cation, with the neutral's Hartree–Fock orbitals and G0W0 levels, in PySCF (28 atoms): 577 s on 16 vCPUs (AMD EPYC)."]}